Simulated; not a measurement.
{"formula": "Ba2LaMnSe5", "space_group": "Cmc2_1", "property": "electric field gradients and quadrupole couplings", "method": {"name": "r²SCAN+rVV10", "program": "dft", "known_error": "In our tests on 74 crystals, none a known magnet or with a U, 83 quadrupole couplings lay typically 10% from the measured ones, but small ones can be far off, and in four salts with nearly degenerate d orbitals Fe's Mössbauer splittings were mostly 1.6 to 3 times too large."}, "notes": ["The gradients are for atoms at rest. Vzz is the tensor's principal value of largest size. A coupling is the size of eQVzz/h, for the isotope's tabulated quadrupole moment Q (Stone, IAEA, INDC(NDS)-0833, 2021). A site's number counts its element's sites in the structure's order.", "The gradients are those of the magnetic state, whose order, uneven filling of the orbitals or slight distortion can give a site a gradient or an asymmetry that the structure's symmetry forbids. Where it makes a site's atoms differ, the largest is given. An NQR line leaves out the hyperfine field of that order, which would split it.", "The remaining notes are on the crystal's structure and ground state.", "r²SCAN+rVV10 can choose the wrong magnetic order, or give one to a crystal that really has none."], "caution": "The crystal's structure or ground state is in some doubt; see the notes after the results.", "structure": {"cell": {"a": 4.439, "b": 18.279, "c": 13.361}, "sites": [["Ba", "4a", 0, 0.1188, 0], ["Ba", "4a", 0, 0.1277, 0.3445], ["La", "4a", 0, 0.1899, 0.6576], ["Mn", "4a", 0, 0.4554, 0.2596], ["Se", "4a", 0, 0.0211, 0.6787], ["Se", "4a", 0, 0.3076, 0.0099], ["Se", "4a", 0, 0.3252, 0.3172], ["Se", "4a", 0, 0.3462, 0.6725], ["Se", "4a", 0, 0.4942, 0.9238]], "relaxed_in": "r²SCAN+rVV10", "starting_structure": "a calculated one from the Alexandria database"}, "values": {"sites": {"Ba1": {"Vzz_1e21_V_per_m2": 2.19, "asymmetry": 0.05, "isotope": "137Ba", "quadrupole_coupling_size_MHz": 12.5, "highest_NQR_line_MHz": 6.24}, "Ba2": {"Vzz_1e21_V_per_m2": 5.45, "asymmetry": 0.7, "isotope": "137Ba", "quadrupole_coupling_size_MHz": 31.1, "highest_NQR_line_MHz": 16.8}, "La": {"Vzz_1e21_V_per_m2": 4.74, "asymmetry": 0.68, "isotope": "139La", "quadrupole_coupling_size_MHz": 23.6, "highest_NQR_line_MHz": 4.81}, "Mn": {"Vzz_1e21_V_per_m2": -5.26, "asymmetry": 0.79, "Vzz_axis": "along a", "isotope": "55Mn", "quadrupole_coupling_size_MHz": 42.0, "highest_NQR_line_MHz": 11.5}, "Se1": {"Vzz_1e21_V_per_m2": -6.65, "asymmetry": 0.22}, "Se2": {"Vzz_1e21_V_per_m2": 5.4, "asymmetry": 0.07}, "Se3": {"Vzz_1e21_V_per_m2": 10.8, "asymmetry": 0.18}, "Se4": {"Vzz_1e21_V_per_m2": -3.28, "asymmetry": 0.6}, "Se5": {"Vzz_1e21_V_per_m2": 30.4, "asymmetry": 0.05}}}, "ground_state": {"method": "r²SCAN+rVV10", "program": "dft", "energy_above_hull_meV_per_atom": 76, "magnetic_order": "antiferromagnetic"}, "notes_on_the_results": {"notes": ["By Löwdin's projections, Mn's d orbitals hold 5.40 electrons, and dxy + dx²−y² − (dxz + dyz)/2 − dz² is −0.11, with z along the axis of Vzz. These counts move charge from anions to cations, so they compare only between sites with like neighbours, and to about 0.03 electron. A positive imbalance makes Vzz more positive, but uneven p orbitals, which aren't counted, often outweigh it.", "The remaining notes are on the crystal's structure and ground state.", "Against the structure on which the magnetic orders were first compared, the lowest one's relaxation strains the crystal by up to 1.6% and shifts atoms by up to 0.12 Å.", "Calculated moments can open a gap as narrow as this crystal's in one that is really a metal, as r²SCAN's do in TaSe₂, though a real gap may also be wider."]}, "run_times": {"this_property": ["r²SCAN+rVV10 single point with electric field gradients (36 atoms, 96 k-points, spin-polarised): 11 min on 16 vCPUs (AMD EPYC).", "r²SCAN+rVV10 single point (36 atoms, 96 k-points, spin-polarised): 22 min on 16 vCPUs (AMD EPYC).", "Together these used 8.7 vCPU-hours."]}}